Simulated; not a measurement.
{"formula": "ZrCo3B2", "space_group": "R-3m", "property": "relaxed structure and formation energy", "method": {"name": "r²SCAN", "program": "dft", "known_error": "On alloys and other crystals with few anions or none in our tests, it missed measured formation enthalpies by 0.05 eV per atom and volumes by 1.5% on average. Its competing phases and elements may have used one too. Put on one zero, their energies agreed within 0.13 meV per atom in nine of ten, but about one magnetic run in fifty ended in another state."}, "notes": ["The hull is built from a list of measured and predicted phases of these elements, in the same method. Most of those were relaxed by a learned potential and then loosely by DFT, which in a few left the potential's cell as it was.", "In our tests the cohesive energies of 22 transition metals missed by 0.4 eV per atom on average, and a compound carries its elements' errors in proportion.", "The states at the Fermi level are averaged over about 0.1 eV.", "A label such as Zr1 counts that element's sites, in the structure's order.", "The formation energy is relative to ω-Zr (lower in r²SCAN than its usual form), ferromagnetic fcc Co (lower in r²SCAN than its usual form) and α-rhombohedral B.", "r²SCAN puts the magnetic metals Cr, Fe and Co too low in energy beside many of their compounds, so one that has been made can seem unstable, most of all where that element is among its competing phases. In our tests, the formation energies of CoSb, Co₂P, Zr₂Co, HfCo₂, FeGe, FeSi and Cr₃Si lay about 0.1 to 0.2 eV per atom above measured ones, but those of Pt's alloys with Cr or Fe (CrPt₃, FePt, FePt₃ and Fe₃Pt) lay about as far below."], "values": {"formation_energy_eV_per_atom": -0.484, "energy_above_hull_meV_per_atom": 47, "cohesive_energy_eV_per_atom": 5.86, "band_gap_eV": 0.0, "states_at_fermi_level_per_eV_per_atom": 0.37, "unenhanced_sommerfeld_coefficient_mJ_per_K2_per_mol_of_atoms": 0.88, "density_g_per_cm3": 7.98, "volume_Å3_per_atom": 10.04, "magnetic_order": "none", "dimensions_of_bonding": 3, "is_polar": false, "nearest_neighbours_Å": {"Co–B": 2.02, "Zr–B": 2.63, "Zr–Co": 2.72}, "neighbours": {"Zr1": "12 Co (6 at 2.72 and 6 at 2.84 Å) and 2 Zr at 2.97 Å", "Zr2": "6 B at 2.63 Å, 12 Co at 2.72 to 2.98 Å and 2 Zr at 2.97 and 3.06 Å", "Co1": "4 B at 2.19 Å, 6 Co (4 at 2.43 and 2 at 2.75 Å) and 4 Zr (2 at 2.82 and 2 at 2.84 Å)", "Co2": "4 B (2 at 2.02 and 2 at 2.04 Å), 5 Co (2 at 2.43, 2 at 2.45 and 1 at 2.75 Å) and 4 Zr (2 at 2.72, 1 at 2.96 and 1 at 2.98 Å)", "B": "6 Co (2 at 2.02, 2 at 2.04 and 2 at 2.19 Å), 1 B at 2.09 Å and 2 Zr at 2.63 Å"}, "lowest_mixture_of_other_formulas": [{"formula": "ZrB2", "space_group": "P6/mmm", "share_of_atoms": 0.5, "formation_energy_eV_per_atom": -1.063, "structure_is_from": "the Materials Project"}, {"formula": "Co", "share_of_atoms": 0.5}], "energy_above_that_mixture_meV_per_atom": 47}, "measured": ["Measured at an unlisted temperature, in space group R-3: a = 8.418 Å and c = 9.132 Å (Voroshilov et al., Kristallografiya 15, 934, 1970; COD 1510631). The relaxed volume is 3.2% smaller. The relaxed crystal is more symmetric than the measured one: its cell's shape differs by strains of up to 0.4%, and its atoms are displaced by up to 0.23 Å.", "Measured on ZrCo3B2 (P6/mmm): volume 10.39 Å³/atom (diffraction)."], "structure": {"cell": {"a": 8.343, "c": 8.998}, "sites": [["Zr", "3a", 0, 0, 0], ["Zr", "6c", 0, 0, 0.3298], ["Co", "9d", 0.5, 0, 0.5], ["Co", "18h", 0.1659, 0.8341, 0.5274], ["B", "18f", 0.3746, 0, 0]], "relaxed_in": "r²SCAN", "before_relaxation": {"source": "a measured one from the Crystallography Open Database", "space_group": "R-3", "cell": {"a": 8.418, "c": 9.132}, "sites": [["Zr", "3a", 0, 0, 0], ["Zr", "6c", 0, 0, 0.328], ["Co", "9d", 0.5, 0, 0.5], ["Co", "18f", 0.0017, 0.4993, 0.1973], ["B", "18f", 0.0117, 0.6063, 0.0033]]}}, "notes_on_the_results": {"notes": ["DFT reaches this structure both by itself and after a learned potential has taken the relaxation's first steps. No distortion of lower symmetry was looked for, except any that an order of spins or orbitals brings, so the crystal may be unstable against one.", "The crystal's relaxation began in space group R-3 with 18 atoms in the primitive cell, and ended within 0.03 Å of the higher symmetry of space group R-3m.", "Another structure of this formula, one from the Materials Project in space group P6/mmm, lies 10 meV per atom above the crystal.", "The relaxed crystal is itself among the listed phases, one from the Materials Project, and the Materials Project or the COD lists a sample in its space group.", "No lower state came from starting with parallel or opposed spins."]}, "run_times": {"relaxation_and_ground_state": ["r²SCAN single point, 3 runs (18 atoms): from 13 s (250 k-points, light settings) to 20 s (54 k-points, spin-polarised) on 4 vCPUs (AMD EPYC), summing to 49 s.", "r²SCAN single point, 12 runs: from 10 s (18 atoms, 250 k-points, spin-polarised, light settings) to 68 s (36 atoms, 5×5×5 k-mesh, spin-polarised, light settings) on 16 vCPUs (AMD EPYC), summing to 5.0 min.", "r²SCAN relaxation, 2 runs (18 atoms): 9 s (81 k-points, 7 steps) and 24 s (250 k-points, 8 steps) on 16 vCPUs.", "r²SCAN single point with band energies (18 atoms, 250 k-points, bands at 155 k-points): 15 s on 16 vCPUs (AMD EPYC).", "Together these used 95 vCPU-minutes."]}}